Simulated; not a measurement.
{"formula": "La3P2", "space_group": "R-3m", "property": "electric field gradients and quadrupole couplings", "method": {"name": "r²SCAN+rVV10", "program": "dft", "known_error": "In our tests on 74 crystals, none a known magnet or with a U, 83 quadrupole couplings lay typically 10% from the measured ones, but small ones can be far off, and in four salts with nearly degenerate d orbitals Fe's Mössbauer splittings were mostly 1.6 to 3 times too large."}, "notes": ["The gradients are for atoms at rest. Vzz is the tensor's principal value of largest size. A coupling is the size of eQVzz/h, for the isotope's tabulated quadrupole moment Q (Stone, IAEA, INDC(NDS)-0833, 2021). A site's number counts its element's sites in the structure's order.", "The gradients are those of the magnetic state, whose order, uneven filling of the orbitals or slight distortion can give a site a gradient or an asymmetry that the structure's symmetry forbids. Where it makes a site's atoms differ, the largest is given. An NQR line leaves out the hyperfine field of that order, which would split it.", "The remaining notes are on the crystal's structure and ground state.", "r²SCAN+rVV10 can give a metal moments that are too large, or that the real one lacks, and can choose the wrong order."], "caution": "Some of these results are doubtful; see the notes after them.", "values": {"sites": {"La1": {"Vzz_1e21_V_per_m2": -0.9, "asymmetry": 0.0, "Vzz_axis": "along c", "isotope": "139La", "quadrupole_coupling_size_MHz": 4.46, "highest_NQR_line_MHz": 0.956}, "La2": {"Vzz_1e21_V_per_m2": 2.4, "asymmetry": 0.0, "Vzz_axis": "along c", "isotope": "139La", "quadrupole_coupling_size_MHz": 11.9, "highest_NQR_line_MHz": 2.56}, "P": {"Vzz_1e21_V_per_m2": 0.41, "asymmetry": 0.0}}}, "structure": {"cell": {"a": 4.234, "c": 30.381}, "sites": [["La", "3a", 0, 0, 0], ["La", "6c", 0, 0, 0.2222], ["P", "6c", 0, 0, 0.392]], "relaxed_in": "r²SCAN+rVV10", "starting_structure": "a calculated one from the Alexandria database"}, "ground_state": {"method": "r²SCAN+rVV10", "program": "dft", "energy_above_hull_meV_per_atom": 37, "magnetic_order": "antiferromagnetic"}, "notes_on_the_results": {"notes": ["At P, a coarser mesh of k-points may change the gradient by up to a quarter, or by 0.04 × 10²¹ V/m² where it is small."]}, "run_times": {"this_property": ["r²SCAN+rVV10 single point with electric field gradients, 2 runs (10 atoms, spin-polarised): 44 s (1,600 k-points) and 55 s (675 k-points) on 16 vCPUs (Intel Xeon)."]}}